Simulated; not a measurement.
{"formula": "CsNbF6", "space_group": "R-3", "property": "large polarons", "method": {"name": "r²SCAN, by Fröhlich's model and Feynman's solution of it, from the band masses, the Born charges and the vibrations at Γ", "program": "dft", "known_error": "In our tests on six simple semiconductors and halides, the electrons' coupling lay within 20% of the value that follows from measurements in five (listed by Devreese, arXiv:cond-mat/0004497) and was half of it in CuCl (whose measured phonon we took from memory), and holes, edges of d or f bands and compounds of Pb, Bi or Po weren't tested."}, "notes": ["Masses are in electron masses, at the polar phonons' energy from each band edge, and α is the Fröhlich coupling. The model leaves out short-range forces, which can trap a carrier whatever its α.", "Here k is in the reciprocal vectors of the cell that is given.", "The remaining notes are on the crystal's structure and ground state.", "The gap of a halide in r²SCAN is typically 25 to 35% too narrow, by our tests."], "caution": "Some of these results are doubtful; see the notes after them.", "structure": {"cell": {"a": 7.869, "c": 8.106}, "sites": [["Cs", "3a", 0, 0, 0], ["Nb", "3b", 0, 0, 0.5], ["F", "18f", 0.0502, 0.2162, 0.6381]], "relaxed_in": "r²SCAN", "starting_structure": "a measured one from the Crystallography Open Database"}, "values": {"electron_frohlich_coupling": null, "electron_polaron_binding_meV": null, "electron_polaron_mass_m_e": null, "hole_frohlich_coupling": null, "hole_polaron_binding_meV": null, "hole_polaron_mass_m_e": null, "mean_longitudinal_polar_phonon_meV": 31}, "ground_state": {"method": "r²SCAN", "program": "dft", "energy_above_hull_meV_per_atom": 0, "magnetic_order": "none"}, "notes_on_the_results": {"notes": ["ε∞ is 2.19 and ε₀ is 5.88, and 1/ε∞ − 1/ε₀, as a mean over directions, is 0.285. The longitudinal polar modes that screen most lie between 11 and 84 meV. One mean stands for them only roughly.", "Electrons, at the zone-boundary point k = (0.5, 0.5, 0): the conductivity mass is 12, and α uses ⟨√m⟩² = 12. Summed over the polar modes, α is 23.23, and with a mean phonon of 31 meV the length √(ħ/2mω) is 3.2 Å. The polaron is bound by 1830 meV, and its mass is 110000. With the band's anisotropy, the coupling is taken to add to the polaron's mass as α = 26.66 would in a round band. By direction and band, the masses run from about 6.2 to 29 or more, so one mass stands for them only roughly. The polaron's binding and mass are unsure, since so strongly coupled a carrier may well trap itself and hop, which a large polaron's model doesn't describe. None of these numbers for the electrons counts as a value, since in r²SCAN another valley at the zone-boundary point k = (0, 1, 0.5), or a flat stretch of the band, lies within 0.05 eV of their edge, and the model leaves that out.", "Holes, at a point near k = (0, 0.4, 0.09): the conductivity mass is 18, and α uses ⟨√m⟩² = 25. Summed over the polar modes, α is 33.63, and with a mean phonon of 30 meV the length √(ħ/2mω) is 2.2 Å. The polaron is bound by 3740 meV, and its mass is 2200000. With the band's anisotropy, the coupling is taken to add to the polaron's mass as α = 50.17 would in a round band. By direction and band, the masses run from about 5.6 to 71 or more, so one mass stands for them only roughly. The polaron's binding and mass are unsure, since so strongly coupled a carrier may well trap itself and hop, which a large polaron's model doesn't describe. None of these numbers for the holes counts as a value, since in r²SCAN another valley at a point near k = (0.36, 0.13, 0.55), or a flat stretch of the band, lies within 0.05 eV of their edge, and the model leaves that out."]}, "run_times": {"this_property": ["r²SCAN DFPT Γ-point phonons, permittivity and Born charges with their ground state (8 atoms, 81 k-points, further k-points of its own for the field's response): 14 s on 16 vCPUs (AMD EPYC).", "r²SCAN single point with band energies, 6 runs (8 atoms, 81 k-points): from 6 s (bands at 7 k-points) to 20 s (bands at 189 k-points) on 4 vCPUs (AMD EPYC), summing to 52 s.", "r²SCAN single point with band energies (8 atoms, 81 k-points, bands at 393 k-points): 9 s on 16 vCPUs (AMD EPYC).", "Together these used 9.6 vCPU-minutes."]}}